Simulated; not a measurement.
{"formula": "Ti5Ge2Sb2", "space_group": "Cmce", "property": "plasma frequency and Fermi velocity", "method": {"name": "r²SCAN", "program": "The DFT code and BoltzTraP2 26.3.1", "known_error": "In our tests on 28 metals, its plasma frequencies missed the measured ones by 13% in the median and were mostly too high, most of all in the magnets Fe and FeSn, at 1.7 and 2.6 times the measured."}, "notes": ["BoltzTraP2 interpolated the bands from 2060 irreducible k-points. The sums over the Fermi surface are at 300 K, without spin–orbit coupling. The plasma frequency is Drude's, unscreened. All electrons are taken to have one mean free path λ, which isn't calculated. Correlations that make electrons heavier are left out."], "values": {"plasma_frequency_eV": 1.78, "rms_fermi_velocity_1e5_m_per_s": 2.02, "resistivity_times_mean_free_path_1e-16_ohm_m2": 33.4, "lowest_plasma_frequency_eV": 1.5, "highest_plasma_frequency_eV": 1.93, "resistivity_times_mean_free_path_along_best_axis_1e-16_ohm_m2": 28.2, "resistivity_times_mean_free_path_along_worst_axis_1e-16_ohm_m2": 46.6}, "structure": {"cell": {"a": 13.487, "b": 6.966, "c": 6.902}, "sites": [["Ti", "4a", 0, 0, 0], ["Ti", "16g", 0.1247, 0.1601, 0.3349], ["Ge", "8f", 0, 0.1348, 0.6329], ["Sb", "8d", 0.2069, 0, 0]], "relaxed_in": "r²SCAN", "starting_structure": "a calculated one from the Alexandria database"}, "ground_state": {"method": "r²SCAN", "program": "dft", "energy_above_hull_meV_per_atom": 0, "magnetic_order": "none"}, "notes_on_the_results": {"notes": ["The plasma frequency is 1.93 eV along b, 1.88 along a and 1.50 along c, with a root mean square of 1.78. On their own k-mesh, these sums have 0.54 states per eV and atom at the Fermi level.", "The resistivity times λ is 28.2 × 10⁻¹⁶ Ω m² along b, 30.5 along a and 46.6 along c, with a harmonic mean of 33.4."]}, "run_times": {"this_property": ["r²SCAN single point with band energies, 10 runs (18 atoms, 128 k-points): from 14 s (bands at 58 k-points) to 2.4 min (bands at 763 k-points) on 16 vCPUs (Intel Xeon), summing to 13 min.", "BoltzTraP2, band interpolation and Boltzmann transport, 5 runs (18 atoms): from 2 s (11 bands, 58 irreducible k-points) to 22 s (12 bands, 2,060 irreducible k-points) on 4 vCPUs (Intel Xeon), summing to 35 s.", "Together these used 3.4 vCPU-hours."]}}